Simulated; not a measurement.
{"formula": "Mg8Zn2In", "space_group": "C2/m", "property": "Bader charges", "method": {"name": "r²SCAN, with Bader's analysis of the density", "program": "our DFT code", "known_error": "In our tests on over 100 crystals, our DFT code's and VASP's mean charges of an element differed by 0.01 e in the median, and by about 0.3 e at most, in perchlorates, where our DFT code's match a calculation with all the electrons."}, "notes": ["Sites are numbered by element in the order of the structure's list, and are given only where an element's atoms differ by 0.05 e or more.", "A Bader charge is not an oxidation state: in a salt it's usually smaller, and in an alloy it also counts how the atoms share the space.", "Our own script averages the atoms' charges, and gives any maximum of the density on a bond between two like atoms of a non-metal or metalloid to those atoms.", "Electrons between the atoms, as in an electride, count as an atom's unless the density has a maximum there."], "values": {"mean_charges_e": {"Mg": 1.2, "Zn": -3.42, "In": -2.76}, "charges_of_unlike_sites_e": {"Mg1": 1.33, "Mg2": 1.08, "Mg3": 1.2}, "mean_basin_volumes_Å3": {"Mg": 10.9, "Zn": 48.9, "In": 53.0}}, "structure": {"cell": {"a": 7.953, "b": 12.493, "c": 5.041, "beta": 108.42}, "sites": [["Mg", "4g", 0, 0.2367, 0], ["Mg", "4i", 0.3937, 0, 0.1989], ["Mg", "8j", 0.2011, 0.123, 0.5977], ["Zn", "4h", 0, 0.309, 0.5], ["In", "2a", 0, 0, 0]], "relaxed_in": "r²SCAN", "starting_structure": "a calculated one from the Alexandria database"}, "ground_state": {"method": "r²SCAN", "program": "our DFT code", "energy_above_hull_meV_per_atom": 68, "magnetic_order": "none"}, "run_times": {"this_property": ["Our DFT code, r²SCAN single point with Bader charges (11 atoms, 384 k-points): 19 s on 16 vCPUs (AMD EPYC)."]}}